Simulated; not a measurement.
{"material": "amorphous Fe₆₈Co₁₉Y₁₃", "nominal_atomic_percent": {"Co": 19.0, "Fe": 68.0, "Y": 13.0}, "how_its_cells_were_made": "The learned potential PET-OMat-S 1.0 cooled 4 melts of about 100 atoms (starting temperature 1700 to 1800 K) at 13 to 14 K/ps, with its pressure corrected to DFT's, to 45% of their starting temperature, and then to 300 K in a few ps. VASP, in r²SCAN at one k-point, with collinear spin from a ferromagnetic start, then relaxed each glass's atoms and volume at 0 K. So fast a quench leaves more disorder than a real glass has, and the composition may really crystallise or unmix.", "cell": "Number 1 of 4. One cell's values scatter about the glass's.", "atoms_in_the_cell": {"Co": 19, "Fe": 68, "Y": 13}, "structure": {"method": "A learned potential's quench, relaxed in r²SCAN by VASP.", "cubic_cell_side_angstrom": 11.232, "positions_angstrom": {"Co": [[8.0, 5.48, 0.39], [10.19, 3.06, 3.2], [10.3, 5.44, 1.92], [5.49, 8.33, 1.81], [6.6, 4.12, 4.79], [4.28, 2.34, 7.53], [3.98, 6.6, 0.15], [5.42, 6.21, 6.02], [6.01, 4.51, 7.67], [5.08, 2.25, 4.85], [4.43, 4.03, 6.0], [1.38, 9.89, 10.85], [10.35, 2.9, 6.93], [8.58, 6.82, 9.19], [4.91, 1.86, 0.68], [11.17, 7.3, 5.41], [0.28, 2.65, 1.36], [11.07, 9.11, 3.72], [4.79, 7.84, 9.6]], "Fe": [[5.2, 10.89, 1.51], [7.03, 7.41, 3.72], [9.44, 1.39, 8.41], [10.28, 2.23, 10.66], [11.08, 0.25, 9.61], [0.23, 7.75, 9.82], [0.64, 3.11, 5.15], [3.96, 1.15, 3.19], [6.06, 5.43, 10.16], [5.04, 5.62, 3.76], [10.31, 8.02, 7.62], [8.97, 3.46, 5.04], [7.59, 10.53, 6.06], [2.36, 10.26, 6.64], [4.68, 8.0, 4.48], [8.81, 9.44, 3.08], [10.62, 8.18, 1.43], [0.85, 6.88, 3.03], [3.62, 0.25, 10.72], [2.12, 3.2, 7.15], [3.23, 2.6, 9.82], [0.55, 0.83, 6.97], [5.64, 3.03, 9.51], [9.08, 3.46, 1.18], [6.49, 8.36, 5.99], [10.0, 6.4, 11.02], [2.64, 1.47, 5.58], [4.31, 4.2, 0.11], [3.33, 7.45, 2.57], [9.73, 10.44, 7.48], [3.57, 9.09, 0.44], [6.34, 6.87, 8.14], [8.26, 7.39, 1.55], [6.66, 3.6, 0.65], [2.49, 7.76, 9.63], [6.51, 9.84, 3.74], [7.31, 9.7, 1.25], [10.68, 5.15, 4.5], [5.85, 9.38, 8.18], [3.08, 3.39, 3.97], [5.1, 3.5, 2.55], [2.45, 0.17, 1.59], [1.62, 7.29, 0.67], [1.58, 9.22, 2.14], [7.86, 4.86, 2.98], [1.44, 1.46, 10.92], [1.73, 10.86, 4.12], [2.21, 8.59, 4.71], [8.06, 8.63, 7.76], [6.75, 7.65, 10.84], [3.21, 5.16, 2.1], [0.55, 2.59, 8.85], [9.55, 7.08, 3.57], [1.6, 7.84, 7.25], [5.74, 10.01, 10.51], [3.79, 9.82, 3.1], [5.81, 5.91, 1.52], [4.04, 8.02, 7.01], [1.35, 1.79, 3.25], [5.1, 0.59, 8.87], [1.09, 4.35, 2.83], [2.84, 2.76, 1.44], [2.44, 0.78, 8.41], [9.12, 8.81, 5.43], [3.5, 9.81, 8.88], [0.84, 9.73, 8.46], [0.22, 9.62, 6.0], [7.45, 11.06, 8.4]], "Y": [[7.23, 1.6, 3.07], [10.65, 0.06, 1.57], [2.45, 5.83, 5.2], [7.52, 1.1, 10.89], [4.79, 10.81, 5.84], [9.17, 9.36, 10.29], [1.23, 4.65, 10.99], [3.62, 5.34, 8.52], [7.12, 2.13, 6.82], [8.31, 6.0, 6.14], [0.08, 5.36, 7.68], [8.56, 4.08, 9.3], [9.97, 0.59, 4.85]]}}, "density": {"method": "The volume that VASP's r²SCAN gave after the learned potential's quench.", "known_error": "Against 31 measured amorphous metals it was 3% high on average, and its root-mean-square error in a change was 9%.", "g_per_cm3": 7.12}}